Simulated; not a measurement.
{"formula": "BaTe2O6", "space_group": "Cmcm", "property": "orbital make-up of the electronic states", "method": {"name": "r²SCAN, with Löwdin's projections of the states", "program": "our DFT code", "known_error": "In our tests on 61 crystals, our DFT code and VASP agreed within 0.05 eV on a centre and 1 point on a share nine times in ten, but another choice of orbitals often changes a share by 10 to 60% of itself, and typically moves a centre by 0.1 eV, or by 0.3 for an early metal's d and 0.7 for a metal's p."}, "notes": ["Our DFT code projects the states on free atoms' orbitals, made orthogonal by Löwdin's method, and our own script averages over energy, so counts and shares are approximate.", "A shell's centre is the mean energy of the middle 80% of its filled states, over all its element's atoms, and its marks are the means around their 10% and 90% points. Its count includes its share of the bonds, so a formally empty shell has one too.", "What a shell has below the lowest energy that is counted, as in the 2s bands of N, O and F, is left out, so its count can be short.", "Energies are from the valence-band top, and states are counted down to −12 eV, or −17 for Ba 5p and Te 5s. A shell may have gaps between its marks, so its centre is a mean and needn't be a level. Weight in a distant band can pull a mark far out, and the centre too.", "The shares of the highest filled and the lowest empty state are means over any states that are degenerate with them. Those within 0.3 eV can differ, since a flatter band nearby can outweigh that state.", "The rest of the states lies in shells that aren't named, such as most elements' outer s, or in no orbital, as between the atoms. Most metals' empty p shells aren't projected on, so their neighbours' counts and shares take in part of that weight.", "The empty d shell of Ba is projected on for the shares, and not for the counts.", "The d shell of Ba is wide enough to take in part of the neighbours' states, so its weight in the filled states can be too high.", "These states are calculated without spin–orbit coupling, which would split Ba 5p and Te 5p.", "The remaining notes are on the crystal's structure and ground state.", "The gap in r²SCAN is typically 20 to 30% too narrow, by our tests."], "structure": {"cell": {"a": 5.597, "b": 12.872, "c": 7.363}, "sites": [["Ba", "4c", 0, 0.2796, 0.25], ["Te", "4a", 0, 0, 0], ["Te", "4c", 0, 0.5852, 0.25], ["O", "4c", 0, 0.7272, 0.25], ["O", "4c", 0, 0.953, 0.25], ["O", "16h", 0.2362, 0.1051, 0.0449]], "relaxed_in": "r²SCAN", "starting_structure": "a calculated one from the Materials Project"}, "values": {"filled_shells": {"Ba 5p": {"electrons_per_atom": 6.0, "centre_eV": -10.99, "lower_mark_eV": -11.2, "upper_mark_eV": -10.6}, "Te 5s": {"electrons_per_atom": 1.0, "centre_eV": -8.99, "lower_mark_eV": -11.5, "upper_mark_eV": -1.0}, "Te 5p": {"electrons_per_atom": 1.6, "centre_eV": -5.2, "lower_mark_eV": -8.3, "upper_mark_eV": -1.5}, "O 2p": {"electrons_per_atom": 5.1, "centre_eV": -2.86, "lower_mark_eV": -6.8, "upper_mark_eV": -0.8}}, "shares_within_0.3_eV_of_the_valence_band_top_percent": {"O 2p": 71, "Te 5p": 13, "Te 5s": 12, "Ba 5d": 2, "the rest": 3}, "shares_within_0.3_eV_of_the_conduction_band_bottom_percent": {"O 2p": 42, "Te 5s": 32, "Te 5p": 8, "Ba 5d": 6, "the rest": 12}, "shares_of_the_highest_filled_state_percent": {"O 2p": 69, "Te 5s": 13, "Te 5p": 13, "Ba 5d": 1, "the rest": 3}, "shares_of_the_lowest_empty_state_percent": {"O 2p": 39, "Te 5s": 32, "Ba 5d": 8, "Te 5p": 8, "the rest": 12}}, "ground_state": {"method": "r²SCAN", "program": "our DFT code", "energy_above_hull_meV_per_atom": 0, "magnetic_order": "none"}, "notes_on_the_results": {"notes": ["The highest energy at which Ba 5p holds most of the states is −10.67 eV, with no empty range between that and the next filled states."]}, "run_times": {"this_property": ["Our DFT code, r²SCAN single point with density of states, 2 runs (18 atoms, 100 k-points, 968-point k-mesh for the density of states): 19 to 21 s each on 16 vCPUs (AMD EPYC).", "Of these, the runs added for the analysis of the shells used 5.1 vCPU-minutes.", "Of these, the runs added for the analysis of the band edges used 5.6 vCPU-minutes."]}}